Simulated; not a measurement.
{"formula": "Au2TaAl", "space_group": "P4mm", "property": "optical response and colour of a metal", "method": {"name": "r²SCAN", "program": "dft", "known_error": "In our tests on 21 metals, its reflectance near 633 nm missed the measured one by 4 percentage points in the median, but by 19 to 28 in copper, TiN and AuAl₂, and in an earlier test by 38 in VN."}, "notes": ["The spectrum is that of independent particles, without local fields or spin–orbit coupling. The free electrons' damping isn't calculated, but taken as 0.1 eV. The transitions between bands are smeared by 0.1 eV, and their lifetimes, which would smooth peaks and dips, are left out.", "A reflectance is a flat surface's at normal incidence, and the colour is that of its mirror reflection in daylight. They and ε are means over polarisations. The film is free-standing and has that mean ε, and the sunlight is AM1.5G. The sphere is far smaller than the wavelength, and a value for a range is a mean over photon energy.", "r²SCAN puts the filled d bands of Au too high, so any transitions from them begin too low, in a true metal by some tenths of an eV.", "The lowest plasmon is taken as the first energy at which ε₁ rises through zero with an ε₂ under 2, or under 5 if that zero is sharp. The strongest peak of energy loss can lie far higher. Over 8 eV ε₁ often grazes zero, so the plasmon can be many eV wide, and another zero could have counted. Its energy hasn't been tested against measurement."], "values": {"unscreened_plasma_energy_of_free_electrons_eV": 5.25, "least_unscreened_plasma_energy_over_polarisations_eV": 4.19, "polarisation_of_plasmon_and_onset": "across c", "lowest_plasmon_eV": 15.08, "interband_onset_eV": null, "reflectance_percent": {"450 nm": 53, "550 nm": 56, "633 nm": 55, "650 nm": 54}, "permittivity_at_633_nm": {"ε1": 3.7, "ε2": 23}, "interband_ε2": {"0.5 eV": 25, "0.75 eV": 40, "1 eV": 40, "1.25 eV": 27, "1.5 eV": 23, "2 eV": 24, "3 eV": 16, "5 eV": 11}, "colour_CIELAB": {"L*": 80, "a*": -1, "b*": 3, "C*": 3}, "sunlight_absorbed_by_an_opaque_piece_percent": 41, "daylight_through_a_10_nm_film_percent": 20, "width_of_hyperbolic_range_eV": 0.0, "absorption_of_a_small_sphere_in_water_um2_per_um3": {"400 to 700 nm": 13, "700 to 1350 nm": 5.5}, "mean_interband_ε2_from_800_to_2500_nm": 32}, "structure": {"cell": {"a": 2.944, "c": 7.72}, "sites": [["Au", "1a", 0, 0, 0], ["Au", "1b", 0.5, 0.5, 0.2835], ["Ta", "1a", 0, 0, 0.537], ["Al", "1b", 0.5, 0.5, 0.7822]], "relaxed_in": "r²SCAN", "starting_structure": "a calculated one from the Alexandria database"}, "ground_state": {"method": "r²SCAN", "program": "dft", "energy_above_hull_meV_per_atom": 35, "magnetic_order": "none"}, "notes_on_the_results": {"notes": ["The free electrons' plasma energy is 5.25 eV (5.7 across c and 4.2 along c). The plasmon is given for light polarised across c, where the crystal conducts best. That polarisation's ε₁ first rises through zero at 1.49 eV, but with an ε₂ of 18 that is too damped to count as a plasmon. The lowest zero that is sharp, or has little loss, is the plasmon at 15.08 eV.", "Up to 8 eV, the mean ε₂ of the transitions between bands has a local peak of 45 at 0.9 eV. For light polarised across c, the ε₂ of the transitions between bands is already over 1 at 0.3 eV, the lowest energy that is looked at, so no onset is given. A clear window, in which it stays under 1 just above the plasmon, is looked for only where the plasmon lies under 5 eV.", "At 633 nm, by axis, ε is 7.8 + 23i across c and −4.6 + 24i along c. Depending on the polarisation, it reflects 52% across c and 60% along c, a contrast of 8 points.", "The absorption of a small sphere of it in water has no strong, clear peak between 0.5 and 5 eV, but rises to 45 μm² per μm³ by 5 eV. The sphere's plasmon needs ε₁ near −3.5 and a small ε₂.", "From 1.49 eV to 2.29 eV, ε₁ is negative for one polarisation and positive for another, and that is the widest of several such stretches. But to count as hyperbolic it has to be larger in size than ε₂ in both, and no such range is 0.05 eV wide. Within that stretch it comes nearest at 1.88 eV, where ε is 7.9 + 21i across c and −5.2 + 25i along c."]}, "run_times": {"this_property": ["r²SCAN single point with independent-particle optics (4 atoms, 864 k-points, 432-point k-mesh for the optics, 54 bands, k·p interpolation between the k-points): 35 s on 4 vCPUs (AMD EPYC)."]}}